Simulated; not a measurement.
{"formula": "Zr2Au", "space_group": "C2/m", "property": "relaxed structure and formation energy", "method": {"name": "r²SCAN", "program": "our DFT code", "known_error": "On alloys and other crystals with few anions or none in our tests, it missed measured formation enthalpies by 0.05 eV per atom and volumes by 1.5% on average. Its competing phases and elements may have used any of our builds. Put on one zero, their energies agreed within 0.13 meV per atom in nine of ten, but about one magnetic run in fifty ended in another state."}, "notes": ["A learned potential took the relaxation's first steps, and DFT finished it. No distortion of lower symmetry was looked for, except any that an order of spins or orbitals brings, so the crystal may be unstable against one.", "The values with spin–orbit coupling rest on a further run, with no atom moved. All the others leave it out. In our tests on six compounds, our DFT code and VASP differed by 0.01 eV per atom on average in the coupling's effect on the formation energy.", "The hull is built from a list of measured and predicted phases of these elements, in the same method. Most of those were relaxed by a learned potential and then loosely by DFT, which in a few left the potential's cell as it was.", "In our tests the cohesive energies of 22 transition metals missed by 0.4 eV per atom on average, and a compound carries its elements' errors in proportion.", "The states at the Fermi level are averaged over about 0.1 eV.", "A label such as Zr1 counts that element's sites, in the structure's order.", "The formation energy is relative to ω-Zr (lower in r²SCAN than its usual form) and fcc Au."], "structure": {"cell": {"a": 12.195, "b": 3.367, "c": 6.368, "beta": 104.87}, "sites": [["Zr", "4i", 0.0195, 0, 0.2588], ["Zr", "4i", 0.3225, 0, 0.3789], ["Au", "4i", 0.3385, 0, 0.9296]], "relaxed_in": "r²SCAN", "before_relaxation": {"source": "a calculated one from the Alexandria database", "space_group": "C2/m", "cell": {"a": 12.254, "b": 3.363, "c": 6.416, "beta": 105.03}, "sites": [["Zr", "4i", 0.0182, 0, 0.2594], ["Zr", "4i", 0.323, 0, 0.3817], ["Au", "4i", 0.3387, 0, 0.9302]]}}, "values": {"formation_energy_eV_per_atom": -0.373, "energy_above_hull_meV_per_atom": 78, "cohesive_energy_eV_per_atom": 5.31, "band_gap_eV": 0.0, "states_at_fermi_level_per_eV_per_atom": 0.76, "unenhanced_sommerfeld_coefficient_mJ_per_K2_per_mol_of_atoms": 1.78, "density_g_per_cm3": 9.97, "volume_Å3_per_atom": 21.06, "magnetic_order": "none", "formation_energy_with_spin_orbit_eV_per_atom": -0.395, "band_gap_with_spin_orbit_eV": 0.0, "states_at_fermi_level_with_spin_orbit_per_eV_per_atom": 0.76, "dimensions_of_bonding": 3, "is_polar": false, "nearest_neighbours_Å": {"Zr–Au": 2.89}, "neighbours": {"Zr1": "4 Au (2 at 2.89 and 2 at 3.12 Å) and 9 Zr at 3.10 to 3.57 Å", "Zr2": "4 Au (1 at 2.92, 2 at 2.93 and 1 at 3.46 Å) and 9 Zr at 3.10 to 3.57 Å", "Au": "8 Zr at 2.89 to 3.46 Å and 4 Au (2 at 3.05 and 2 at 3.37 Å)"}, "lowest_mixture_of_other_formulas": [{"formula": "Zr3Au", "space_group": "Pm-3n", "share_of_atoms": 0.667, "formation_energy_eV_per_atom": -0.375, "structure_is_from": "the Materials Project"}, {"formula": "ZrAu", "space_group": "P4/nmm", "share_of_atoms": 0.333, "formation_energy_eV_per_atom": -0.599, "structure_is_by_analogy": true}], "energy_above_that_mixture_meV_per_atom": 76}, "measured": ["Measured on Zr2Au (I4/mmm): volume 20.52 Å³/atom (diffraction)."], "notes_on_the_results": {"notes": ["The crystal lies 78 meV per atom above another structure of this formula, a measured one (COD 1510330) in space group I4/mmm. That structure has a formation energy of −0.452 eV per atom and 21.2 Å³ per atom, and is listed with 3 atoms in its primitive cell. On its own mesh of k-points, that structure's gap is zero in r²SCAN.", "No lower state came from starting with parallel or opposed spins."]}, "run_times": {"relaxation_and_ground_state": ["The learned potential PET-MAD, first guess at the structure, which DFT may not use (6 atoms): 14 s on 4 vCPUs (AMD EPYC).", "Our DFT code, r²SCAN single point, 11 runs (6 atoms): from 10 s (270 k-points, light settings) to 31 s (270 k-points, spin-polarised, light settings) on 4 vCPUs (Intel Xeon), summing to 3.8 min.", "Our DFT code, r²SCAN single point, 2 runs (12 atoms, 144 k-points, spin-polarised, light settings): 20 to 32 s each on 16 vCPUs (Intel Xeon).", "Our DFT code, r²SCAN relaxation (6 atoms, 288 k-points, 7 steps): 12 s on 16 vCPUs (Intel Xeon).", "Our DFT code, r²SCAN single point with band energies (6 atoms, 392 k-points, bands at 516 k-points): 17 s on 16 vCPUs (Intel Xeon).", "Our DFT code, r²SCAN single point with density of states (6 atoms, 196 k-points, 1,568-point k-mesh for the density of states): 15 s on 16 vCPUs (Intel Xeon).", "Our DFT code, r²SCAN+SOC single point with density of states (6 atoms, 196 k-points, 1,568-point k-mesh for the density of states): 57 s on 16 vCPUs (Intel Xeon).", "Together these used 57 vCPU-minutes."]}}